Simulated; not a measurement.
{"formula": "ErPdP", "space_group": "Pnma", "property": "Seebeck coefficient against doping and temperature", "of": {"carriers": "holes"}, "method": {"name": "Boltzmann equation at a constant relaxation time, on r²SCAN's bands with spin–orbit coupling", "program": "VASP 6.6.1 and BoltzTraP2 26.3.1", "known_error": "In our tests on six undoped semimetals at 300 K, it had the wrong sign in four, and missed the measured coefficients by 9 to 177 μV/K. In later tests with our DFT code on ScAs and WSi₂, whose bands overlap by over 1 eV, it had the right signs, and missed their small coefficients by up to 7 μV/K. In our tests on 18 doped crystals with gaps under 1 eV in r²SCAN, it missed 76 measured coefficients by 24 μV/K in the median, and nine in ten by under 100."}, "notes": ["The bands are VASP's, with its own PAW files, since our DFT code can't give spin–orbit coupling with the PAW files that we made to hold 4f in the core. So their gap without the coupling can differ from the ground state's.", "BoltzTraP2 interpolated the bands from 433 k-points that symmetry leaves distinct, and misses further points near the edges by about 4 meV.", "Each mass is that of one parabolic band with as many holes and the same conductivity or Seebeck coefficient. Those are of the holes alone, and count the undoped crystal's own among them.", "The values without an axis are for grains of all orientations side by side.", "While one sign of carrier conducts, the coefficient depends on how the relaxation time changes with energy, and not on its length. The second set of values has scattering in proportion to the density of states, which in doped crystals missed measurements by more, nearly always falling short, and sometimes had the wrong sign. Among undoped semimetals it had the measured sign in CoSi, NbP, NbAs, TaAs and ScAs, but on r²SCAN's bands not in Fe₂VAl.", "Doping only moves the Fermi level in the static crystal's bands, which is crude at 10²¹ per cm³. Phonon drag and polarons are left out, and whether the crystal can be so doped or so heated isn't calculated.", "The remaining notes are on the crystal's structure and ground state.", "Er is calculated as trivalent, with its 4f electrons held in the core, so their moment and levels are left out. Its PAW file is pslibrary's, regenerated with an added f projector that was set by agreement with VASP."], "caution": "Some of these results are doubtful; see the notes after them.", "structure": {"cell": {"a": 6.867, "b": 3.965, "c": 7.685}, "sites": [["Er", "4c", 0.032, 0.25, 0.1887], ["Pd", "4c", 0.1484, 0.25, 0.5616], ["P", "4c", 0.2475, 0.25, 0.8773]], "relaxed_in": "r²SCAN", "starting_structure": "a calculated one from the Materials Project"}, "values": {"net_doping_per_cm3": [1e+18, 1e+19, 1e+20, 1e+21], "seebeck_coefficient_microvolt_per_K": {"300 K": [-11, 31, 60, null], "600 K": [-26, -14, 58, 26], "900 K": [-33, -28, 21, 46]}, "seebeck_coefficient_with_scattering_by_density_of_states_microvolt_per_K": {"300 K": [26, 26, 44, null], "600 K": [48, 49, 54, -47], "900 K": [53, 53, 51, -44]}, "seebeck_coefficient_by_axis_microvolt_per_K": {"a": {"300 K": [-141, -87, 71, null], "600 K": [-138, -126, 15, 62], "900 K": [-129, -123, -53, 107]}, "b": {"300 K": [0, 42, 61, null], "600 K": [1, 11, 64, 16], "900 K": [-6, -1, 35, 33]}, "c": {"300 K": [12, 42, 53, null], "600 K": [-36, -24, 57, 31], "900 K": [-49, -43, 17, 47]}}, "conductivity_over_relaxation_time_1e18_per_ohm_m_s": {"300 K": [4.2, 4.3, 11, null], "600 K": [9.4, 9.4, 12, 37], "900 K": [15, 15, 15, 36]}, "conductivity_over_relaxation_time_by_axis_1e18_per_ohm_m_s": {"a": {"300 K": [1.2, 1.1, 2.3, null], "600 K": [3.4, 3.2, 3.0, 10], "900 K": [5.6, 5.5, 4.8, 12]}, "b": {"300 K": [7.8, 8.3, 23, null], "600 K": [17, 18, 24, 61], "900 K": [26, 26, 29, 60]}, "c": {"300 K": [3.4, 3.6, 8.4, null], "600 K": [7.4, 7.4, 9.2, 38], "900 K": [12, 12, 12, 35]}}, "undoped_seebeck_coefficient_microvolt_per_K": {"300 K": -16, "600 K": -27, "900 K": -34}, "undoped_seebeck_coefficient_with_scattering_by_density_of_states_microvolt_per_K": {"300 K": 26, "600 K": 47, "900 K": 53}, "undoped_seebeck_coefficient_by_axis_microvolt_per_K": {"a": {"300 K": -146, "600 K": -140, "900 K": -129}, "b": {"300 K": -5, "600 K": -1, "900 K": -6}, "c": {"300 K": 8, "600 K": -37, "900 K": -50}}, "undoped_conductivity_over_relaxation_time_1e18_per_ohm_m_s": {"300 K": 4.1, "600 K": 9.4, "900 K": 15}, "undoped_conductivity_over_relaxation_time_by_axis_1e18_per_ohm_m_s": {"a": {"300 K": 1.3, "600 K": 3.4, "900 K": 5.6}, "b": {"300 K": 7.8, "600 K": 17, "900 K": 26}, "c": {"300 K": 3.3, "600 K": 7.4, "900 K": 12}}, "undoped_carriers_of_each_sign_per_cm3": {"300 K": 1.2e+19, "600 K": 4.6e+19, "900 K": 9.5e+19}, "fermi_level_below_the_valence_band_top_eV": {"300 K": [0.04, 0.05, 0.14, null], "600 K": [0.06, 0.07, 0.13, 0.53], "900 K": [0.09, 0.09, 0.14, 0.5]}, "conductivity_mass_in_electron_masses": {"300 K": [0.15, 0.16, 0.25, null], "600 K": [0.24, 0.25, 0.29, 0.77], "900 K": [0.32, 0.32, 0.35, 0.79]}, "seebeck_mass_in_electron_masses": {"300 K": [0.42, 0.44, 0.46, null], "600 K": [0.45, 0.45, 0.44, 0.43], "900 K": [0.43, 0.43, 0.42, 0.53]}, "highest_power_factor_over_relaxation_time_1e10_W_per_m_K2_s": {"300 K": 4.9, "600 K": 5.7, "900 K": 7.6}, "doping_at_that_power_factor_per_cm3": {"300 K": 6e+19, "600 K": 2e+20, "900 K": 1e+21}, "seebeck_coefficient_at_that_power_factor_microvolt_per_K": {"300 K": 77, "600 K": 60, "900 K": 46}, "overlap_of_these_bands_eV": 0.04}, "ground_state": {"method": "r²SCAN", "program": "our DFT code", "energy_above_hull_meV_per_atom": 0, "magnetic_order_without_4f_moments": "none"}, "notes_on_the_results": {"notes": ["The undoped crystal's own electrons and holes change the coefficient by 10 μV/K or more up to 10¹⁹ per cm³ at 300 K, up to 10²⁰ at 600 K and up to 10²⁰ at 900 K, and the second set's often at heavier doping and lower temperature too. Those values, of which some even have their sign reversed, hang on the overlap, and on giving electrons and holes the same relaxation time. r²SCAN can close a real gap. In our DFT code and without spin–orbit coupling, HSE06 gives these bands no gap.", "The bands have an overlap of 0.04 eV, against an overlap of 0.07 eV without spin–orbit coupling. A narrow gap or an overlap can change much with the method, and these results with it. The 4f electrons of Er are held in the core. That leaves out their moments, which would scatter the carriers, and their levels, which may lie in the gap and trap them.", "Within 0.3 eV of their top, the valence bands have maxima at a point near k = (0, 0, 0.17) (2 valleys) and at a point near k = (0.3, 0, 0) (2 valleys, 0.05 eV lower). Here k is in the reciprocal axes of the conventional cell. Valleys with a barrier of under 15 meV between them count as one.", "If the real crystal has a gap, even HSE06 may leave it too narrow or closed, since the structure was relaxed without one, which can move the bonds that set it.", "The undoped values hang on the overlap, and the coefficient above all on the assumption that electrons and holes have the same relaxation time. At 300, 600 and 900 K the two sets disagree even in its sign, so the bands alone don't settle it.", "A null Seebeck coefficient at one doping is where the Fermi level would lie over 0.5 eV beyond the overlap, which wasn't calculated.", "The highest power factor is sought among the dopings of 10¹⁷ to 10²¹ per cm³ that give the coefficient the carriers' own sign, and leave the Fermi level within 0.5 eV of the overlap. At 900 K it is still rising at one of those limits. At 300, 600 and 900 K its coefficient is under 100 μV/K in size, so the carriers' own conduction of heat would leave a poor thermoelectric.", "The remaining notes are on the crystal's structure and ground state.", "Learned potentials relaxed some other structures of this formula and put them higher, and DFT didn't calculate them, so one may still be lower.", "The ground state's bands, in r²SCAN, touch or overlap only slightly, and that functional can close a real gap."]}, "run_times": {"this_property": ["VASP, r²SCAN single point, 2 runs (12 atoms): 2.8 min (24 k-points, light settings) and 6.8 min (108 k-points) on 4 vCPUs (AMD EPYC).", "VASP, r²SCAN single point with band energies (12 atoms, 108 k-points, bands at 592 k-points): 34 min on 16 vCPUs (AMD EPYC).", "VASP, r²SCAN+SOC single point with band energies, 4 runs (12 atoms, 90 k-points): from 27 min (bands at 45 k-points) to 63 min (bands at 157 k-points) on 16 vCPUs (AMD EPYC), summing to 3.2 h.", "BoltzTraP2, band interpolation and Boltzmann transport (12 atoms, 18 bands, 433 irreducible k-points): 20 s on 4 vCPUs (AMD EPYC).", "BoltzTraP2, band interpolation and search for valleys (12 atoms, 18 bands, 433 irreducible k-points): 13 s on 4 vCPUs (AMD EPYC).", "Together these used 61 vCPU-hours."]}}